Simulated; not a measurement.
{"formula": "Ti3VN4", "space_group": "Pm-3m", "property": "magnetic ground state among collinear orders", "method": {"name": "r²SCAN", "program": "dft", "known_error": "On metals of V to Ni other than oxides and halides in our tests, it told rightly whether a magnet has a net moment or is an antiferromagnet in 82 of 96, made strong magnets' net moments 14% too large on average, and gave moments to 13 of 22 that have no magnetic order. Its competing phases and elements may have used one too. Put on one zero, their energies agreed within 0.13 meV per atom in nine of ten, but about one magnetic run in fifty ended in another state."}, "notes": ["The moments are spins alone, and a site's is that within a sphere whose radius is about 0.4 of its atom's shortest bond.", "r²SCAN can give a metal moments that are too large, or that the real one lacks, and can choose the wrong order."], "caution": "Some of these results are doubtful; see the notes after them.", "values": {"magnetic_order": "antiferromagnetic", "kind_of_order_is_decided_in_this_method": true, "net_moment_μB_per_formula_unit": 0.0, "site_moments_μB": {"V": [1.53, -1.53]}, "list_of_orders": [{"order": "the ground state's order (spins opposed in all of the V–V pairs at 4.22 Å)", "energy_meV_per_magnetic_atom": -220}, {"order": "spins opposed in 2/3 of the V–V pairs at 4.22 Å", "energy_meV_per_magnetic_atom": -143}, {"order": "spins opposed in 1/3 of the V–V pairs at 4.22 Å", "energy_meV_per_magnetic_atom": -48}, {"order": "parallel spins", "energy_meV_per_magnetic_atom": 0}]}, "structure": {"cell": {"a": 4.22}, "sites": [["Ti", "3c", 0, 0.5, 0.5], ["V", "1a", 0, 0, 0], ["N", "1b", 0.5, 0.5, 0.5], ["N", "3d", 0.5, 0, 0]], "relaxed_in": "r²SCAN", "starting_structure": "an ordered model of a disordered alloy, made by putting other elements into a structure from the Materials Project or the Crystallography Open Database and relaxing it with the learned potential PET-OMat"}, "ground_state": {"method": "r²SCAN", "program": "dft", "energy_above_hull_meV_per_atom": 1}, "notes_on_the_results": {"notes": ["By their coarse meshes of k-points, the list's energies can be several meV off.", "Spins are opposed in all of the V–V pairs at 4.22 Å and in none at 5.97 Å. The spins form alternating (111) layers, 2.4 Å apart. The pairs that N bridges at over 140° are V–N–V at 4.22 Å (180°), all opposed.", "This is the lowest state found from 13 collinear starts. The list's distances and energies, per V, are from rougher runs with fewer k-points, on the structure relaxed from parallel spins. With the two compared states relaxed and with the full k-points, this state lies 223 meV per V below parallel spins. The list leaves out the state without moments, which lies at +224."]}}